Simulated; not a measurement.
{"formula": "Sr2Bi3", "space_group": "Pnna", "property": "surface energy and work function", "of": {"face": "(1 1 0)", "termination": "Bi, with Bi at 0.53 Å and Bi at 0.78 Å beneath it as cut"}, "method": {"name": "r²SCAN+rVV10 on a slab", "program": "dft", "known_error": "In our r²SCAN tests, work functions were 0.2 eV too low on average and up to 0.7 (37 faces of 16 crystals), and five elements' mean surface energies within 21% of measurement; compounds' are untested."}, "notes": ["The surface stress is rough: in our test on one face of a metal, it went from 0.8 to 1.9 N/m with the mesh and the thickness.", "The slab is bare and stoichiometric. A learned potential (PET-OMat) chose its cut and starting positions, from which r²SCAN+rVV10 relaxed it. A reconstruction may have been missed, and no other thickness was tried.", "The values leave out spin–orbit coupling."], "caution": "Some of these results are doubtful; see the notes after them.", "structure": {"cell": {"a": 15.586, "b": 6.802, "c": 6.612}, "sites": [["Sr", "4c", 0.25, 0, 0.06], ["Sr", "4d", 0.0005, 0.25, 0.25], ["Bi", "4d", 0.4278, 0.25, 0.25], ["Bi", "8e", 0.1547, 0.0623, 0.5787]], "relaxed_in": "r²SCAN+rVV10", "starting_structure": "a measured one from the Crystallography Open Database", "slab": {"atoms": 40, "thickness_A": 12.5, "surface_cell": {"a": 6.61, "b": 17.01, "gamma": 90.0}}}, "values": {"surface_energy_J_per_m2": 0.52, "work_function_eV": null, "tensile_surface_stress_averaged_over_directions_N_per_m": 0.5, "outer_atoms_move_out_from_slab_middle_A": {"Bi": 0.07}}, "ground_state": {"method": "r²SCAN+rVV10", "program": "dft", "energy_above_hull_meV_per_atom": 0, "magnetic_order": "none"}, "notes_on_the_results": {"notes": ["The crystal has next to no gap, but the slab has one of 0.28 eV, and its Fermi level is taken at the middle of that. So its levels are unreliable, and aren't given as values.", "The cut breaks 12.5 Sr–Bi (3.41 to 3.58 Å), 3.6 Bi–Bi (3.30 to 3.41 Å) and 1.8 Sr–Sr (4.23 Å) bonds per nm², besides 1.8 Sr–Bi (4.20 Å) contacts, for the two new faces together.", "The remaining notes are on the crystal's structure and ground state.", "An estimate puts this formula's other structure higher. It rests on a stored DFT result in the DFT code's r²SCAN, shifted by a fit to the scale of the DFT code's r²SCAN+rVV10. Only the shift depends on a structure that a learned potential relaxed."]}, "run_times": {"this_property": ["The learned potential PET-OMat, first guess at the structure, which DFT may not use (20 atoms): 10 s on 4 vCPUs (AMD EPYC).", "The learned potential PET-OMat, screening and relaxations of candidate slabs, 3 runs (at most 112 atoms): from 62 s (1 face) to 6.5 min (13 faces) on 16 vCPUs, summing to 9.0 min.", "r²SCAN+rVV10 relaxation in a fixed cell, 5 runs (cell with vacuum): from 52 s (20 atoms, 36 k-points, 6 steps) to 2.3 min (40 atoms, 18 k-points, 7 steps) on 16 vCPUs (AMD EPYC), summing to 8.2 min.", "r²SCAN+rVV10 single point, 9 runs: from 46 s (20 atoms, 360 k-points) to 2.1 min (40 atoms, 36 k-points, cell with vacuum) on 16 vCPUs (AMD EPYC), summing to 13 min.", "r²SCAN+rVV10 single point with band energies, 2 runs (40 atoms, 36 k-points, bands at 17 k-points, cell with vacuum): 1.9 to 3.0 min each on 16 vCPUs (AMD EPYC).", "Together these used 9.3 vCPU-hours.", "These runs were for 5 cuts of its faces together."]}}